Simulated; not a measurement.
{"formula": "TiPd2", "space_group": "I4/mmm", "property": "pair of antisites", "of": {"defect": "Pd and Ti on each other's sites", "charge": 0}, "method": {"name": "r²SCAN supercell, relaxed in a fixed cell", "program": "dft", "known_error": "It wasn't checked against measurement; in seven tests a larger cell changed it by up to 0.34 eV, and may change it by more where the two atoms aren't neighbours or leave their sites."}, "notes": ["Two nearby atoms of unlike elements, from among Pd and Ti, were exchanged in a supercell of 48 atoms that repeats every 9.3 Å, and all atoms were relaxed in the fixed cell."], "structure": {"cell": {"a": 3.244, "c": 8.681}, "sites": [["Ti", "2a", 0, 0, 0], ["Pd", "4e", 0, 0, 0.3429]], "relaxed_in": "r²SCAN", "starting_structure": "a calculated one from the Materials Project"}, "values": {"energy_to_exchange_two_nearby_atoms_eV": 1.31}, "ground_state": {"method": "r²SCAN", "program": "dft", "energy_above_hull_meV_per_atom": 0, "magnetic_order": "none"}, "notes_on_the_results": {"notes": ["The cheapest pair is Pd–Ti (2.98 Å), whose exchange takes 1.31 eV.", "The mean distance to the atoms that were nearest to each site goes from 2.76 to 2.82 Å with Ti on Pd's site and from 2.73 to 2.76 Å with Pd on Ti's site. The only distance that shortens by 0.4 Å or more, to under 3.6 Å, is Pd–Ti, from 2.98 to 2.51 Å. One Ti atom moves by 0.6 Å.", "A learned potential (PET-OMat) gave DFT its first guesses. It also pushed the atoms around this pair to look for other minima, and the lowest that it reached in that way led DFT to a higher form. Also relaxed: Pd–Ti (2.98 Å) from a pushed guess, 0.04 eV higher; Pd–Ti (2.67 Å), 0.19 eV higher."]}, "run_times": {"this_property": ["The learned potential PET-OMat, relaxations of a supercell with an antisite pair (48 atoms, 2 defect positions): 39 s on 16 vCPUs (AMD EPYC).", "r²SCAN relaxation in a fixed cell, 4 runs (48 atoms, 3×3×3 k-mesh): from 4.2 min (4 steps) to 14 min (5 steps) on 16 vCPUs, summing to 40 min.", "r²SCAN single point, 10 runs: from 21 s (3 atoms, 3,456 k-points) to 49 min (48 atoms, 6×6×6 k-mesh) on 16 vCPUs, summing to 2.1 h.", "r²SCAN single point (3 atoms, 432 k-points): 12 s on 4 vCPUs (Intel Xeon).", "Together these used 45 vCPU-hours.", "Its runs, timed or not, include those on the perfect crystal."]}}